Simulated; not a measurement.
{"formula": "ZrW4O12", "space_group": "I4/mmm", "property": "orbital make-up of the electronic states", "method": {"name": "r²SCAN+U (U = 3 eV on W), with Löwdin's projections of the states", "program": "our DFT code", "known_error": "In our tests on eleven compounds of Cr to Ni, VASP's U, which acts on other orbitals than our DFT code's, gave the d states 1 to 9 points more of the valence edge, in one made the lowest empty state another band's, and moved the d states' centre up by up to 0.4 eV and the anion's p down by up to 0.6 in the five where those were compared, while another choice of orbitals often changes a share by 10 to 60% of itself."}, "notes": ["Our DFT code projects the states on free atoms' orbitals, made orthogonal by Löwdin's method, and our own script averages over energy, so counts and shares are approximate.", "A shell's centre is the mean energy of the middle 80% of its filled states, over all its element's atoms, and its marks are the means around their 10% and 90% points. Its count includes its share of the bonds, so a formally empty shell has one too.", "What a shell has below the lowest energy that is counted, as in the 2s bands of N, O and F, is left out, so its count can be short.", "Energies are from the valence-band top, and states are counted down to −12 eV. A shell may have gaps between its marks, so its centre is a mean and needn't be a level. Weight in a distant band can pull a mark far out, and the centre too.", "The U lowers the filled states of the shell that it acts on and raises the empty ones, so these figures depend on its size.", "The shares of the highest filled and the lowest empty state are means over any states that are degenerate with them. Those within 0.3 eV can differ, since a flatter band nearby can outweigh that state.", "The rest of the states lies in shells that aren't named, such as most elements' outer s, or in no orbital, as between the atoms. Most metals' empty p shells aren't projected on, so their neighbours' counts and shares take in part of that weight.", "These states are calculated without spin–orbit coupling, which would split W 5d.", "The remaining notes are on the crystal's structure and ground state.", "The gap in r²SCAN+U may be too narrow, but a U on Mo or W can also open a gap in a crystal that is really a metal.", "The magnetic orders were compared without spin–orbit coupling, which is strong on W, and can change which is lowest.", "r²SCAN+U can choose the wrong magnetic order, or give one to a crystal that really has none.", "A U can give moments to a compound with one d electron that really has none, as it does the metal SrVO₃, and VO₂, whose ions really pair."], "caution": "The crystal's structure or ground state is in some doubt; see the notes after the results.", "values": {"filled_shells": {"Zr 4d": {"electrons_per_atom": 1.7, "centre_eV": -5.29, "lower_mark_eV": -7.4, "upper_mark_eV": -1.9}, "W 5d": {"electrons_per_atom": 3.2, "centre_eV": -5.14, "lower_mark_eV": -7.8, "upper_mark_eV": -0.3}, "O 2p": {"electrons_per_atom": 4.9, "centre_eV": -4.56, "lower_mark_eV": -7.3, "upper_mark_eV": -2.5}}, "shares_within_0.3_eV_of_the_valence_band_top_percent": {"W 5d": 56, "O 2p": 37, "Zr 4d": 4, "the rest": 3}, "shares_within_0.3_eV_of_the_conduction_band_bottom_percent": {"W 5d": 95, "O 2p": 4, "the rest": 1}, "shares_of_the_highest_filled_state_percent": {"W 5d": 55, "O 2p": 38, "Zr 4d": 4, "the rest": 3}, "shares_of_the_lowest_empty_state_percent": {"W 5d": 99}}, "structure": {"cell": {"a": 7.705, "c": 7.277}, "sites": [["Zr", "2a", 0, 0, 0], ["W", "8f", 0.25, 0.25, 0.25], ["O", "8h", 0.3014, 0.3014, 0], ["O", "16n", 0, 0.2339, 0.1809]], "relaxed_in": "r²SCAN+U (U = 3 eV on W)", "starting_structure": "a calculated one from the Alexandria database"}, "ground_state": {"method": "r²SCAN+U", "program": "our DFT code", "energy_above_hull_meV_per_atom": 111, "magnetic_order": "antiferromagnetic"}, "notes_on_the_results": {"notes": ["The remaining notes are on the crystal's structure and ground state.", "The electrons with a U may settle in several states, and this is the lowest that a search found in this cell.", "The ground state's band edges weren't searched for again with spin–orbit coupling, so its gap with that may be too wide."]}, "run_times": {"this_property": ["Our DFT code, r²SCAN+U single point with density of states (34 atoms, 4×4×4 k-mesh, 8×8×8 k-mesh for the density of states, spin-polarised): 60 s on 16 vCPUs (AMD EPYC)."]}}